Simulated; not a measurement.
{"formula": "Ta3AuN", "space_group": "Cmcm", "property": "plasma frequency and Fermi velocity", "method": {"name": "r²SCAN", "program": "The DFT code and BoltzTraP2 26.3.1", "known_error": "In our tests on 28 metals, its plasma frequencies missed the measured ones by 13% in the median and were mostly too high, most of all in the magnets Fe and FeSn, at 1.7 and 2.6 times the measured."}, "notes": ["BoltzTraP2 interpolated the bands from 258 irreducible k-points. The sums over the Fermi surface are at 300 K, without spin–orbit coupling. The plasma frequency is Drude's, unscreened. All electrons are taken to have one mean free path λ, which isn't calculated. Correlations that make electrons heavier are left out."], "structure": {"cell": {"a": 3.083, "b": 10.954, "c": 8.908}, "sites": [["Ta", "4c", 0, 0.0285, 0.25], ["Ta", "8f", 0, 0.3703, 0.0263], ["Au", "4c", 0, 0.7545, 0.25], ["N", "4a", 0, 0, 0]], "relaxed_in": "r²SCAN", "starting_structure": "a calculated one from the Alexandria database"}, "values": {"plasma_frequency_eV": 2.94, "rms_fermi_velocity_1e5_m_per_s": 3.45, "resistivity_times_mean_free_path_1e-16_ohm_m2": 21.1, "lowest_plasma_frequency_eV": 2.64, "highest_plasma_frequency_eV": 3.3, "resistivity_times_mean_free_path_along_best_axis_1e-16_ohm_m2": 17.5, "resistivity_times_mean_free_path_along_worst_axis_1e-16_ohm_m2": 23.9}, "ground_state": {"method": "r²SCAN", "program": "dft", "energy_above_hull_meV_per_atom": 70, "magnetic_order": "none"}, "notes_on_the_results": {"notes": ["The plasma frequency is 3.30 eV along a, 2.83 along c and 2.64 along b, with a root mean square of 2.94. On their own k-mesh, these sums have 0.42 states per eV and atom at the Fermi level.", "The resistivity times λ is 17.5 × 10⁻¹⁶ Ω m² along a, 23.2 along c and 23.9 along b, with a harmonic mean of 21.1."]}, "run_times": {"this_property": ["r²SCAN single point with band energies, 3 runs (10 atoms, 324 k-points): from 10 s (bands at 114 k-points) to 15 s (bands at 320 k-points) on 16 vCPUs (AMD EPYC), summing to 39 s.", "BoltzTraP2, band interpolation and Boltzmann transport, 2 runs (10 atoms): 3 s (6 bands, 114 irreducible k-points) and 4 s (7 bands, 258 irreducible k-points) on 4 vCPUs (AMD EPYC).", "Together these used 11 vCPU-minutes."]}}